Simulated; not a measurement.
{"formula": "VO2F", "space_group": "Cc", "property": "band gap under pressure", "method": {"name": "r²SCAN, from cells of slightly less and more volume with the shape and atoms relaxed, at 0 K", "program": "dft", "known_error": "In our tests of r²SCAN on nine mostly stiff crystals without moments, the gap's dE/d ln V was on average 1.0 eV from the measured one and its dE/dP 7 meV per GPa, though a soft crystal's error per GPa can be many times that."}, "notes": ["The remaining notes are on the crystal's structure and ground state.", "The gap in r²SCAN is typically 20 to 30% too narrow, by our tests."], "caution": "Some of these results are doubtful; see the notes after them.", "values": {"gap_slope_with_pressure_meV_per_GPa": 35.5, "gap_slope_with_log_volume_eV": -0.84, "least_direct_gap_slope_with_log_volume_eV": -1.4, "hydrostatic_bulk_modulus_GPa": 23.6}, "structure": {"cell": {"a": 8.98, "b": 4.993, "c": 5.162, "beta": 122.59}, "sites": [["V", "4a", 0, 0.2336, 0], ["O", "4a", -0.0011, 0.0371, 0.7016], ["O", "4a", 0.2006, 0.3321, 0.1955], ["F", "4a", 0.4137, 0.0355, 0.6915]], "relaxed_in": "r²SCAN", "starting_structure": "a calculated one from the Materials Project"}, "ground_state": {"method": "r²SCAN", "program": "dft", "energy_above_hull_meV_per_atom": 3, "band_gap_eV": 1.82, "magnetic_order": "none"}, "notes_on_the_results": {"notes": ["With 2% less and more volume (steps of 0.02 in ln V), and the shape and atoms relaxed, the pressure changes by +0.51 and −0.43 GPa, which is a bulk modulus of 23.6 GPa. Each 1% of volume changes a by 0.53%, b by 0.40% and c by 0.09%, and the angles too.", "The r²SCAN gap changes by +17 meV when squeezed and by −17 meV when stretched, so dE/d ln V is −0.84 eV and dE/dP is 35.5 meV per GPa.", "The least direct gap changes by +30 meV when squeezed and by −26 meV when stretched, so its dE/d ln V is −1.40 eV and its dE/dP is 59.1 meV per GPa.", "A slope of under 1 eV in the volume is within the method's error, so even its sign is unsure."]}, "run_times": {"this_property": ["r²SCAN relaxation in a fixed cell, 7 runs (8 atoms, 384 k-points): from 10 s to 16 s (both of those: 6 steps) on 16 vCPUs (AMD EPYC), summing to 93 s.", "r²SCAN single point with band energies, 3 runs (8 atoms, 120 k-points): from 12 s (bands at 89 k-points) to 12 s (bands at 85 k-points) on 4 vCPUs (AMD EPYC), summing to 36 s.", "Together these used 27 vCPU-minutes."]}}